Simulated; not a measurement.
{"material": "amorphous Y₀.₇Ta₀.₃O₁.₈ on GaN", "family": "amorphous insulators on GaN and silicon carbide", "design": {"channel": "GaN", "host": "Y", "guest": "Ta", "share": 0.3, "nitrogen": 0}, "what": "one periodic stack of amorphous Y₀.₇Ta₀.₃O₁.₈ and GaN(0001), with two interfaces", "formula": "Ga120Ta11Y25H18N120O74", "method": "Quenched from the melt with the learned potential PET-MAD, and partly relaxed in r²SCAN with the channel's inner planes held. The barriers use this stack's line-up, HSE06 edges for the channel, and dielectric-dependent PBE0 edges for the vibrating glass. The channel is two mirrored halves, whose backs are capped with hydrogen and face each other across a gap.", "check_against_measurements": {"summary": "Barriers for holes were compared with 18 photoemission values from three groups, mostly of simple oxides on GaN. A change of insulator within one group's values was 0.63 eV off, against 1.03 eV for predicting no change, but among the metal oxides alone it was hardly better than predicting no change. Barriers for electrons failed the same check (1.6 eV off, no better than no change), and oxynitrides, the interface's own dipole and the other properties are unchecked.", "properties": {"barrier for holes": {"bar": "missed, with an error in a change of 0.63 eV, where 0.5 was allowed and predicting no change gives 1.03", "least_change_taken_as_resolved": "0.65 eV"}}, "failed": {"barrier for electrons": "an error in a change of 1.63 eV, against a bar of 0.50 and 1.60 for predicting no change"}}, "known_limit": "Against 12 measured cases on GaN and SiC, ten of this method's conduction edges were within about 0.8 eV, as often high as low. MgO's was about 3 eV too low, and that of an oxide of Al and Ti 1.5 eV too high. So a change in the barrier for electrons between insulators was no better than predicting none.", "caveats": ["By our own rule, a cell is partly crystallised if its cations' strongest Bragg peak is over half a perfect crystal's. Glassy ones have 0.15 to 0.4 of it, and some lie between.", "The hybrid's gaps of these glasses can miss those of real films by about 2 eV either way. Silica's is 9.9 eV against a measured 8.9 (Afanas'ev and Stesmans, 2000), and MgO's barriers on GaN are 2.3 eV for holes and 0.1 for electrons, against a measured 1.2 and 2.8 (Supardan and colleagues, 2019)."], "quench_ps": 13.8, "partly_crystallised": false, "strongest_bragg_peak_of_the_cations": 0.251, "barriers_ev": {"electrons": 0.972, "holes": 1.746}, "r2scan_gap_at_one_k_point_ev": 2.25, "largest_force_left_ev_angstrom": 0.109, "structure_from_learned_potential": {"lattice_angstrom": [[9.567, 5.524, 0.0], [-9.567, 5.524, 0.0], [0.0, 0.0, 44.944]], "sites_fractional": [["Ga", 0.9953, 0.4999, 0.6236], ["Ga", 0.1691, 0.8411, 0.6251], ["Ga", 0.9929, 0.0016, 0.6266], ["Ga", 0.1569, 0.3328, 0.627], ["Ga", 0.3302, 0.6727, 0.6255], ["Ga", 0.3316, 0.1715, 0.6239], ["Ga", 0.4873, 0.496, 0.6237], ["Ga", 0.6588, 0.8247, 0.6252], ["Ga", 0.499, 0.0036, 0.6249], ["Ga", 0.6668, 0.3503, 0.6234], ["Ga", 0.8336, 0.6722, 0.6229], ["Ga", 0.8242, 0.1641, 0.6248], ["N", 0.163, 0.6704, 0.6109], ["N", 0.333, 0.0038, 0.61], ["N", 0.1608, 0.1688, 0.6115], ["N", 0.3222, 0.5011, 0.6107], ["N", 0.4983, 0.836, 0.6107], ["N", 0.4942, 0.3356, 0.6087], ["N", 0.6601, 0.6613, 0.6097], ["N", 0.8254, 0.9969, 0.611], ["N", 0.6634, 0.175, 0.611], ["N", 0.8355, 0.5072, 0.6086], ["N", 0.0022, 0.8412, 0.6104], ["N", 0.9922, 0.3309, 0.6105], ["Ga", 0.1664, 0.6674, 0.5671], ["Ga", 0.3334, 0.0004, 0.5667], ["Ga", 0.1655, 0.1671, 0.5675], ["Ga", 0.3312, 0.4999, 0.5671], ["Ga", 0.5, 0.8336, 0.567], ["Ga", 0.4992, 0.3336, 0.566], ["Ga", 0.6656, 0.6658, 0.5665], ["Ga", 0.8325, 0.9993, 0.5673], ["Ga", 0.6663, 0.1678, 0.5672], ["Ga", 0.8337, 0.5008, 0.5659], ["Ga", 0.001, 0.835, 0.5669], ["Ga", 0.9994, 0.3328, 0.567], ["N", 0.0, 0.5, 0.5523], ["N", 0.1667, 0.8333, 0.5523], ["N", 0.0, 0.0, 0.5523], ["N", 0.1667, 0.3333, 0.5523], ["N", 0.3333, 0.6667, 0.5523], ["N", 0.3333, 0.1667, 0.5523], ["N", 0.5, 0.5, 0.5523], ["N", 0.6667, 0.8333, 0.5523], ["N", 0.5, 0.0, 0.5523], ["N", 0.6667, 0.3333, 0.5523], ["N", 0.8333, 0.6667, 0.5523], ["N", 0.8333, 0.1667, 0.5523], ["Ga", 0.0, 0.5, 0.5087], ["Ga", 0.1667, 0.8333, 0.5087], ["Ga", 0.0, 0.0, 0.5087], ["Ga", 0.1667, 0.3333, 0.5087], ["Ga", 0.3333, 0.6667, 0.5087], ["Ga", 0.3333, 0.1667, 0.5087], ["Ga", 0.5, 0.5, 0.5087], ["Ga", 0.6667, 0.8333, 0.5087], ["Ga", 0.5, 0.0, 0.5087], ["Ga", 0.6667, 0.3333, 0.5087], ["Ga", 0.8333, 0.6667, 0.5087], ["Ga", 0.8333, 0.1667, 0.5087], ["N", 0.1667, 0.6667, 0.4945], ["N", 0.3333, 1.0, 0.4945], ["N", 0.1667, 0.1667, 0.4945], ["N", 0.3333, 0.5, 0.4945], ["N", 0.5, 0.8333, 0.4945], ["N", 0.5, 0.3333, 0.4945], ["N", 0.6667, 0.6667, 0.4945], ["N", 0.8333, 1.0, 0.4945], ["N", 0.6667, 0.1667, 0.4945], ["N", 0.8333, 0.5, 0.4945], ["N", 0.0, 0.8333, 0.4945], ["N", 1.0, 0.3333, 0.4945], ["Ga", 0.1667, 0.6667, 0.4509], ["Ga", 0.3333, 1.0, 0.4509], ["Ga", 0.1667, 0.1667, 0.4509], ["Ga", 0.3333, 0.5, 0.4509], ["Ga", 0.5, 0.8333, 0.4509], ["Ga", 0.5, 0.3333, 0.4509], ["Ga", 0.6667, 0.6667, 0.4509], ["Ga", 0.8333, 1.0, 0.4509], ["Ga", 0.6667, 0.1667, 0.4509], ["Ga", 0.8333, 0.5, 0.4509], ["Ga", 0.0, 0.8333, 0.4509], ["Ga", 1.0, 0.3333, 0.4509], ["N", 0.0, 0.5, 0.4367], ["N", 0.1667, 0.8333, 0.4367], ["N", 0.0, 0.0, 0.4367], ["N", 0.1667, 0.3333, 0.4367], ["N", 0.3333, 0.6667, 0.4367], ["N", 0.3333, 0.1667, 0.4367], ["N", 0.5, 0.5, 0.4367], ["N", 0.6667, 0.8333, 0.4367], ["N", 0.5, 0.0, 0.4367], ["N", 0.6667, 0.3333, 0.4367], ["N", 0.8333, 0.6667, 0.4367], ["N", 0.8333, 0.1667, 0.4367], ["Ga", 0.0, 0.5, 0.3931], ["Ga", 0.1667, 0.8333, 0.3931], ["Ga", 0.0, 0.0, 0.3931], ["Ga", 0.1667, 0.3333, 0.3931], ["Ga", 0.3333, 0.6667, 0.3931], ["Ga", 0.3333, 0.1667, 0.3931], ["Ga", 0.5, 0.5, 0.3931], ["Ga", 0.6667, 0.8333, 0.3931], ["Ga", 0.5, 0.0, 0.3931], ["Ga", 0.6667, 0.3333, 0.3931], ["Ga", 0.8333, 0.6667, 0.3931], ["Ga", 0.8333, 0.1667, 0.3931], ["N", 0.1667, 0.6667, 0.3789], ["N", 0.3333, 1.0, 0.3789], ["N", 0.1667, 0.1667, 0.3789], ["N", 0.3333, 0.5, 0.3789], ["N", 0.5, 0.8333, 0.3789], ["N", 0.5, 0.3333, 0.3789], ["N", 0.6667, 0.6667, 0.3789], ["N", 0.8333, 1.0, 0.3789], ["N", 0.6667, 0.1667, 0.3789], ["N", 0.8333, 0.5, 0.3789], ["N", 0.0, 0.8333, 0.3789], ["N", 1.0, 0.3333, 0.3789], ["H", 0.3333, 1.0, 0.3562], ["H", 0.1667, 0.1667, 0.3562], ["H", 0.3333, 0.5, 0.3562], ["H", 0.5, 0.8333, 0.3562], ["H", 0.6667, 0.6667, 0.3562], ["H", 0.6667, 0.1667, 0.3562], ["H", 0.8333, 0.5, 0.3562], ["H", 0.0, 0.8333, 0.3562], ["H", 1.0, 0.3333, 0.3562], ["Ga", 0.0066, 0.4968, 0.0031], ["Ga", 0.1687, 0.8387, 0.0004], ["Ga", 0.0004, 0.9993, 0.0012], ["Ga", 0.1709, 0.3333, 1.0], ["Ga", 0.3378, 0.6687, 0.9979], ["Ga", 0.3372, 0.1675, 0.9991], ["Ga", 0.5105, 0.5013, 0.9981], ["Ga", 0.67, 0.8331, 0.0013], ["Ga", 0.4996, 0.9998, 0.9986], ["Ga", 0.6763, 0.3343, 0.9987], ["Ga", 0.8429, 0.6627, 0.003], ["Ga", 0.8376, 0.1674, 1.0], ["N", 0.1719, 0.6706, 0.0135], ["N", 0.3373, 0.0033, 0.0144], ["N", 0.1711, 0.1667, 0.014], ["N", 0.3416, 0.5025, 0.0127], ["N", 0.5019, 0.8336, 0.0138], ["N", 0.5059, 0.3331, 0.0125], ["N", 0.6736, 0.6659, 0.014], ["N", 0.8355, 0.0002, 0.015], ["N", 0.6683, 0.1653, 0.0135], ["N", 0.8381, 0.4955, 0.016], ["N", 0.0024, 0.8341, 0.0155], ["N", 0.0048, 0.3297, 0.0156], ["Ga", 0.1682, 0.6679, 0.0575], ["Ga", 0.3345, 0.001, 0.0576], ["Ga", 0.1677, 0.167, 0.0576], ["Ga", 0.3348, 0.5009, 0.0568], ["Ga", 0.4997, 0.8335, 0.0573], ["Ga", 0.5008, 0.3333, 0.0569], ["Ga", 0.667, 0.6662, 0.0577], ["Ga", 0.8337, 0.0003, 0.058], ["Ga", 0.6666, 0.1664, 0.0571], ["Ga", 0.8332, 0.4986, 0.0587], ["Ga", 0.0007, 0.8338, 0.0584], ["Ga", 0.0004, 0.332, 0.0583], ["N", 0.0, 0.5, 0.072], ["N", 0.1667, 0.8333, 0.072], ["N", 0.0, 0.0, 0.072], ["N", 0.1667, 0.3333, 0.072], ["N", 0.3333, 0.6667, 0.072], ["N", 0.3333, 0.1667, 0.072], ["N", 0.5, 0.5, 0.072], ["N", 0.6667, 0.8333, 0.072], ["N", 0.5, 0.0, 0.072], ["N", 0.6667, 0.3333, 0.072], ["N", 0.8333, 0.6667, 0.072], ["N", 0.8333, 0.1667, 0.072], ["Ga", 0.0, 0.5, 0.1156], ["Ga", 0.1667, 0.8333, 0.1156], ["Ga", 0.0, 0.0, 0.1156], ["Ga", 0.1667, 0.3333, 0.1156], ["Ga", 0.3333, 0.6667, 0.1156], ["Ga", 0.3333, 0.1667, 0.1156], ["Ga", 0.5, 0.5, 0.1156], ["Ga", 0.6667, 0.8333, 0.1156], ["Ga", 0.5, 0.0, 0.1156], ["Ga", 0.6667, 0.3333, 0.1156], ["Ga", 0.8333, 0.6667, 0.1156], ["Ga", 0.8333, 0.1667, 0.1156], ["N", 0.1667, 0.6667, 0.1298], ["N", 0.3333, 1.0, 0.1298], ["N", 0.1667, 0.1667, 0.1298], ["N", 0.3333, 0.5, 0.1298], ["N", 0.5, 0.8333, 0.1298], ["N", 0.5, 0.3333, 0.1298], ["N", 0.6667, 0.6667, 0.1298], ["N", 0.8333, 1.0, 0.1298], ["N", 0.6667, 0.1667, 0.1298], ["N", 0.8333, 0.5, 0.1298], ["N", 0.0, 0.8333, 0.1298], ["N", 1.0, 0.3333, 0.1298], ["Ga", 0.1667, 0.6667, 0.1734], ["Ga", 0.3333, 1.0, 0.1734], ["Ga", 0.1667, 0.1667, 0.1734], ["Ga", 0.3333, 0.5, 0.1734], ["Ga", 0.5, 0.8333, 0.1734], ["Ga", 0.5, 0.3333, 0.1734], ["Ga", 0.6667, 0.6667, 0.1734], ["Ga", 0.8333, 1.0, 0.1734], ["Ga", 0.6667, 0.1667, 0.1734], ["Ga", 0.8333, 0.5, 0.1734], ["Ga", 0.0, 0.8333, 0.1734], ["Ga", 1.0, 0.3333, 0.1734], ["N", 0.0, 0.5, 0.1876], ["N", 0.1667, 0.8333, 0.1876], ["N", 0.0, 0.0, 0.1876], ["N", 0.1667, 0.3333, 0.1876], ["N", 0.3333, 0.6667, 0.1876], ["N", 0.3333, 0.1667, 0.1876], ["N", 0.5, 0.5, 0.1876], ["N", 0.6667, 0.8333, 0.1876], ["N", 0.5, 0.0, 0.1876], ["N", 0.6667, 0.3333, 0.1876], ["N", 0.8333, 0.6667, 0.1876], ["N", 0.8333, 0.1667, 0.1876], ["Ga", 0.0, 0.5, 0.2311], ["Ga", 0.1667, 0.8333, 0.2311], ["Ga", 0.0, 0.0, 0.2311], ["Ga", 0.1667, 0.3333, 0.2311], ["Ga", 0.3333, 0.6667, 0.2311], ["Ga", 0.3333, 0.1667, 0.2311], ["Ga", 0.5, 0.5, 0.2311], ["Ga", 0.6667, 0.8333, 0.2311], ["Ga", 0.5, 0.0, 0.2311], ["Ga", 0.6667, 0.3333, 0.2311], ["Ga", 0.8333, 0.6667, 0.2311], ["Ga", 0.8333, 0.1667, 0.2311], ["N", 0.1667, 0.6667, 0.2454], ["N", 0.3333, 1.0, 0.2454], ["N", 0.1667, 0.1667, 0.2454], ["N", 0.3333, 0.5, 0.2454], ["N", 0.5, 0.8333, 0.2454], ["N", 0.5, 0.3333, 0.2454], ["N", 0.6667, 0.6667, 0.2454], ["N", 0.8333, 1.0, 0.2454], ["N", 0.6667, 0.1667, 0.2454], ["N", 0.8333, 0.5, 0.2454], ["N", 0.0, 0.8333, 0.2454], ["N", 1.0, 0.3333, 0.2454], ["H", 0.3333, 1.0, 0.2681], ["H", 0.1667, 0.1667, 0.2681], ["H", 0.3333, 0.5, 0.2681], ["H", 0.5, 0.8333, 0.2681], ["H", 0.6667, 0.6667, 0.2681], ["H", 0.6667, 0.1667, 0.2681], ["H", 0.8333, 0.5, 0.2681], ["H", 0.0, 0.8333, 0.2681], ["H", 1.0, 0.3333, 0.2681], ["Ta", 0.7162, 0.4205, 0.7456], ["O", 0.8486, 0.6913, 0.6635], ["O", 0.1901, 0.3745, 0.8352], ["O", 0.1822, 0.8562, 0.6679], ["O", 0.4468, 0.4124, 0.8981], ["Ta", 0.0788, 0.2313, 0.7531], ["Y", 0.7435, 0.7054, 0.9362], ["O", 0.3361, 0.6687, 0.9563], ["O", 0.0003, 0.4704, 0.9625], ["O", 0.8627, 0.2691, 0.8501], ["O", 0.3802, 0.6506, 0.8407], ["O", 0.1834, 0.4238, 0.8982], ["Y", 0.3465, 0.4969, 0.934], ["O", 0.0532, 0.6597, 0.9177], ["O", 0.9952, 0.1543, 0.7896], ["O", 0.1635, 0.653, 0.7199], ["Y", 0.1684, 0.03, 0.6912], ["O", 0.0379, 0.8455, 0.7236], ["O", 0.8299, 0.7359, 0.8518], ["O", 0.1598, 0.1417, 0.7342], ["O", 0.2612, 0.7422, 0.8769], ["O", 0.6845, 0.9269, 0.7783], ["O", 0.6618, 0.3998, 0.6626], ["O", 0.5353, 0.5074, 0.9562], ["O", 0.3004, 0.1511, 0.8429], ["Y", 0.0049, 0.6733, 0.6878], ["O", 0.948, 0.8575, 0.785], ["O", 0.6625, 0.901, 0.8517], ["O", 0.8366, 0.1582, 0.9594], ["O", 0.5543, 0.3885, 0.723], ["O", 0.4797, 0.6431, 0.7222], ["Ta", 0.1636, 0.031, 0.9361], ["Y", 0.5151, 0.201, 0.8238], ["Y", 0.6512, 0.5911, 0.6872], ["O", 0.1987, 0.5325, 0.7893], ["Y", 0.1507, 0.5225, 0.8605], ["O", 0.3854, 0.7979, 0.7611], ["Y", 0.8006, 0.0749, 0.8205], ["O", 0.9569, 0.0237, 0.8475], ["O", 0.7122, 0.4357, 0.8381], ["Ta", 0.7972, 0.3713, 0.869], ["O", 0.3278, 0.6895, 0.6668], ["Ta", 0.8846, 0.7631, 0.7489], ["O", 0.1344, 0.4065, 0.7331], ["O", 0.6685, 0.1466, 0.8018], ["Ta", 0.826, 0.8964, 0.8767], ["O", 0.4869, 0.9889, 0.9576], ["O", 0.675, 0.8286, 0.9603], ["Ta", 0.3421, 0.4804, 0.8067], ["Ta", 0.1039, 0.5609, 0.7571], ["Ta", 0.5426, 0.7756, 0.7542], ["O", 0.0078, 0.9982, 0.9601], ["Y", 0.5416, 0.3125, 0.9255], ["O", 0.7545, 0.8023, 0.7316], ["Y", 0.2848, 0.8589, 0.7973], ["O", 0.8225, 0.5894, 0.7201], ["O", 0.372, 0.062, 0.7192], ["O", 0.7813, 0.586, 0.7736], ["O", 0.5936, 0.9371, 0.7228], ["Ta", 0.898, 0.5127, 0.9363], ["O", 0.4566, 0.4422, 0.8315], ["Y", 0.2991, 0.8189, 0.9293], ["Y", 0.6232, 0.5498, 0.8657], ["Y", 0.6629, 0.9881, 0.9353], ["O", 0.3412, 0.1762, 0.6648], ["Y", 0.3765, 0.8611, 0.6992], ["O", 0.869, 0.6435, 0.9622], ["O", 0.5878, 0.306, 0.7755], ["O", 0.3211, 0.0633, 0.7886], ["O", 0.5012, 0.013, 0.666], ["O", 0.8103, 0.1478, 0.6666], ["Y", 0.3796, 0.2124, 0.7522], ["O", 0.4994, 0.8882, 0.9005], ["O", 0.1149, 0.8417, 0.8295], ["O", 0.7454, 0.5125, 0.9058], ["O", 0.4373, 0.9532, 0.8356], ["O", 0.9705, 0.561, 0.8565], ["O", 0.3336, 0.1716, 0.9556], ["O", 0.1769, 0.339, 0.9592], ["Y", 0.309, 0.5159, 0.6909], ["O", 0.8351, 0.0399, 0.9021], ["Y", 0.263, 0.2845, 0.8704], ["O", 0.1319, 0.3389, 0.6685], ["Y", 0.0663, 0.7862, 0.8776], ["O", 0.9801, 0.4913, 0.6651], ["O", 0.7198, 0.2747, 0.7211], ["Y", 0.1175, 0.0363, 0.8142], ["O", 0.1793, 0.8813, 0.9605], ["O", 0.6548, 0.7912, 0.6658], ["O", 0.6072, 0.2458, 0.8805], ["O", 0.9045, 0.151, 0.7313], ["Ta", 0.4593, 0.8308, 0.8603], ["Y", 0.9046, 0.6528, 0.8156], ["O", 0.9841, 0.0065, 0.6684], ["Y", 0.5376, 0.2102, 0.6858], ["O", 0.1453, 0.158, 0.9099], ["Y", 0.6981, 0.1118, 0.755], ["O", 0.6553, 0.7312, 0.8945], ["O", 0.9118, 0.4293, 0.757], ["O", 0.4551, 0.4898, 0.6645], ["O", 0.704, 0.3564, 0.9575], ["O", 0.9374, 0.8581, 0.9049], ["O", 0.49, 0.6315, 0.7843], ["Y", 0.0038, 0.2458, 0.9261], ["O", 0.2303, 0.9591, 0.9054], ["Y", 0.7846, 0.9629, 0.6918], ["Y", 0.9487, 0.3208, 0.6925], ["O", 0.2766, 0.3285, 0.7775], ["O", 0.0779, 0.6931, 0.7786], ["O", 0.8863, 0.3685, 0.9074]]}, "structure_after_r2scan": {"lattice_angstrom": [[9.567, 5.524, 0.0], [-9.567, 5.524, 0.0], [0.0, 0.0, 44.944]], "sites_fractional": [["Ga", 0.9949, 0.4982, 0.6233], ["Ga", 0.1688, 0.8395, 0.6246], ["Ga", 0.9938, 0.001, 0.6261], ["Ga", 0.1575, 0.3324, 0.6265], ["Ga", 0.3308, 0.6719, 0.6252], ["Ga", 0.3316, 0.1702, 0.6237], ["Ga", 0.4879, 0.4954, 0.6235], ["Ga", 0.6595, 0.8244, 0.625], ["Ga", 0.4989, 0.0028, 0.6246], ["Ga", 0.667, 0.3493, 0.6233], ["Ga", 0.8333, 0.6712, 0.6228], ["Ga", 0.8248, 0.1632, 0.6247], ["N", 0.1631, 0.6691, 0.6108], ["N", 0.3328, 0.0027, 0.6098], ["N", 0.1614, 0.1684, 0.6113], ["N", 0.3229, 0.5007, 0.6106], ["N", 0.4988, 0.8355, 0.6105], ["N", 0.4943, 0.3348, 0.6086], ["N", 0.6602, 0.6608, 0.6096], ["N", 0.8261, 0.9964, 0.6109], ["N", 0.6639, 0.1742, 0.611], ["N", 0.8354, 0.5066, 0.6085], ["N", 0.0021, 0.84, 0.6103], ["N", 0.9926, 0.3298, 0.6103], ["Ga", 0.1664, 0.6673, 0.567], ["Ga", 0.3334, 0.0003, 0.5666], ["Ga", 0.1656, 0.1671, 0.5674], ["Ga", 0.3313, 0.4999, 0.5671], ["Ga", 0.5001, 0.8336, 0.567], ["Ga", 0.4992, 0.3335, 0.566], ["Ga", 0.6657, 0.6657, 0.5665], ["Ga", 0.8326, 0.9993, 0.5672], ["Ga", 0.6664, 0.1678, 0.5671], ["Ga", 0.8337, 0.5008, 0.5659], ["Ga", 0.0009, 0.8349, 0.5669], ["Ga", 0.9994, 0.3326, 0.5669], ["N", 0.0, 0.5, 0.5523], ["N", 0.1667, 0.8333, 0.5523], ["N", 0.0, 0.0, 0.5523], ["N", 0.1667, 0.3333, 0.5523], ["N", 0.3333, 0.6667, 0.5523], ["N", 0.3333, 0.1667, 0.5523], ["N", 0.5, 0.5, 0.5523], ["N", 0.6667, 0.8333, 0.5523], ["N", 0.5, 0.0, 0.5523], ["N", 0.6667, 0.3333, 0.5523], ["N", 0.8333, 0.6667, 0.5523], ["N", 0.8333, 0.1667, 0.5523], ["Ga", 0.0, 0.5, 0.5087], ["Ga", 0.1667, 0.8333, 0.5087], ["Ga", 0.0, 0.0, 0.5087], ["Ga", 0.1667, 0.3333, 0.5087], ["Ga", 0.3333, 0.6667, 0.5087], ["Ga", 0.3333, 0.1667, 0.5087], ["Ga", 0.5, 0.5, 0.5087], ["Ga", 0.6667, 0.8333, 0.5087], ["Ga", 0.5, 0.0, 0.5087], ["Ga", 0.6667, 0.3333, 0.5087], ["Ga", 0.8333, 0.6667, 0.5087], ["Ga", 0.8333, 0.1667, 0.5087], ["N", 0.1667, 0.6667, 0.4945], ["N", 0.3333, 1.0, 0.4945], ["N", 0.1667, 0.1667, 0.4945], ["N", 0.3333, 0.5, 0.4945], ["N", 0.5, 0.8333, 0.4945], ["N", 0.5, 0.3333, 0.4945], ["N", 0.6667, 0.6667, 0.4945], ["N", 0.8333, 1.0, 0.4945], ["N", 0.6667, 0.1667, 0.4945], ["N", 0.8333, 0.5, 0.4945], ["N", 0.0, 0.8333, 0.4945], ["N", 1.0, 0.3333, 0.4945], ["Ga", 0.1667, 0.6667, 0.4509], ["Ga", 0.3333, 1.0, 0.4509], ["Ga", 0.1667, 0.1667, 0.4509], ["Ga", 0.3333, 0.5, 0.4509], ["Ga", 0.5, 0.8333, 0.4509], ["Ga", 0.5, 0.3333, 0.4509], ["Ga", 0.6667, 0.6667, 0.4509], ["Ga", 0.8333, 1.0, 0.4509], ["Ga", 0.6667, 0.1667, 0.4509], ["Ga", 0.8333, 0.5, 0.4509], ["Ga", 0.0, 0.8333, 0.4509], ["Ga", 1.0, 0.3333, 0.4509], ["N", 0.0, 0.5, 0.4367], ["N", 0.1667, 0.8333, 0.4367], ["N", 0.0, 0.0, 0.4367], ["N", 0.1667, 0.3333, 0.4367], ["N", 0.3333, 0.6667, 0.4367], ["N", 0.3333, 0.1667, 0.4367], ["N", 0.5, 0.5, 0.4367], ["N", 0.6667, 0.8333, 0.4367], ["N", 0.5, 0.0, 0.4367], ["N", 0.6667, 0.3333, 0.4367], ["N", 0.8333, 0.6667, 0.4367], ["N", 0.8333, 0.1667, 0.4367], ["Ga", 0.0, 0.5, 0.3931], ["Ga", 0.1667, 0.8333, 0.3931], ["Ga", 0.0, 0.0, 0.3931], ["Ga", 0.1667, 0.3333, 0.3931], ["Ga", 0.3333, 0.6667, 0.3931], ["Ga", 0.3333, 0.1667, 0.3931], ["Ga", 0.5, 0.5, 0.3931], ["Ga", 0.6667, 0.8333, 0.3931], ["Ga", 0.5, 0.0, 0.3931], ["Ga", 0.6667, 0.3333, 0.3931], ["Ga", 0.8333, 0.6667, 0.3931], ["Ga", 0.8333, 0.1667, 0.3931], ["N", 0.1667, 0.6667, 0.3789], ["N", 0.3333, 1.0, 0.3789], ["N", 0.1667, 0.1667, 0.3789], ["N", 0.3333, 0.5, 0.3789], ["N", 0.5, 0.8333, 0.3789], ["N", 0.5, 0.3333, 0.3789], ["N", 0.6667, 0.6667, 0.3789], ["N", 0.8333, 1.0, 0.3789], ["N", 0.6667, 0.1667, 0.3789], ["N", 0.8333, 0.5, 0.3789], ["N", 0.0, 0.8333, 0.3789], ["N", 1.0, 0.3333, 0.3789], ["H", 0.3333, 1.0, 0.3562], ["H", 0.1667, 0.1667, 0.3562], ["H", 0.3333, 0.5, 0.3562], ["H", 0.5, 0.8333, 0.3562], ["H", 0.6667, 0.6667, 0.3562], ["H", 0.6667, 0.1667, 0.3562], ["H", 0.8333, 0.5, 0.3562], ["H", 0.0, 0.8333, 0.3562], ["H", 1.0, 0.3333, 0.3562], ["Ga", 0.0061, 0.4957, 0.003], ["Ga", 0.169, 0.8377, 0.0003], ["Ga", 0.0006, 0.9987, 0.0008], ["Ga", 0.1703, 0.3321, 0.9998], ["Ga", 0.3375, 0.6676, 0.9976], ["Ga", 0.3368, 0.1663, 0.9992], ["Ga", 0.5097, 0.5, 0.9982], ["Ga", 0.6701, 0.8324, 0.0009], ["Ga", 0.4996, 0.9988, 0.9984], ["Ga", 0.6762, 0.3331, 0.9988], ["Ga", 0.8433, 0.662, 0.0026], ["Ga", 0.8375, 0.1664, 0.9996], ["N", 0.1719, 0.6697, 0.0134], ["N", 0.3375, 0.0026, 0.0143], ["N", 0.1711, 0.1657, 0.014], ["N", 0.3411, 0.5016, 0.0126], ["N", 0.502, 0.8326, 0.0136], ["N", 0.5058, 0.332, 0.0125], ["N", 0.674, 0.6652, 0.0137], ["N", 0.8357, 0.9993, 0.0147], ["N", 0.6686, 0.1644, 0.0134], ["N", 0.8382, 0.495, 0.0159], ["N", 0.0026, 0.8336, 0.0152], ["N", 0.0047, 0.3288, 0.0154], ["Ga", 0.1682, 0.6679, 0.0574], ["Ga", 0.3345, 0.0009, 0.0576], ["Ga", 0.1676, 0.1668, 0.0575], ["Ga", 0.3346, 0.5007, 0.0568], ["Ga", 0.4997, 0.8334, 0.0572], ["Ga", 0.5008, 0.3331, 0.0569], ["Ga", 0.6671, 0.6663, 0.0576], ["Ga", 0.8337, 0.0003, 0.0578], ["Ga", 0.6666, 0.1662, 0.057], ["Ga", 0.8332, 0.4986, 0.0586], ["Ga", 0.0006, 0.8338, 0.0583], ["Ga", 0.0003, 0.3318, 0.0582], ["N", 0.0, 0.5, 0.072], ["N", 0.1667, 0.8333, 0.072], ["N", 0.0, 0.0, 0.072], ["N", 0.1667, 0.3333, 0.072], ["N", 0.3333, 0.6667, 0.072], ["N", 0.3333, 0.1667, 0.072], ["N", 0.5, 0.5, 0.072], ["N", 0.6667, 0.8333, 0.072], ["N", 0.5, 0.0, 0.072], ["N", 0.6667, 0.3333, 0.072], ["N", 0.8333, 0.6667, 0.072], ["N", 0.8333, 0.1667, 0.072], ["Ga", 0.0, 0.5, 0.1156], ["Ga", 0.1667, 0.8333, 0.1156], ["Ga", 0.0, 0.0, 0.1156], ["Ga", 0.1667, 0.3333, 0.1156], ["Ga", 0.3333, 0.6667, 0.1156], ["Ga", 0.3333, 0.1667, 0.1156], ["Ga", 0.5, 0.5, 0.1156], ["Ga", 0.6667, 0.8333, 0.1156], ["Ga", 0.5, 0.0, 0.1156], ["Ga", 0.6667, 0.3333, 0.1156], ["Ga", 0.8333, 0.6667, 0.1156], ["Ga", 0.8333, 0.1667, 0.1156], ["N", 0.1667, 0.6667, 0.1298], ["N", 0.3333, 1.0, 0.1298], ["N", 0.1667, 0.1667, 0.1298], ["N", 0.3333, 0.5, 0.1298], ["N", 0.5, 0.8333, 0.1298], ["N", 0.5, 0.3333, 0.1298], ["N", 0.6667, 0.6667, 0.1298], ["N", 0.8333, 1.0, 0.1298], ["N", 0.6667, 0.1667, 0.1298], ["N", 0.8333, 0.5, 0.1298], ["N", 0.0, 0.8333, 0.1298], ["N", 1.0, 0.3333, 0.1298], ["Ga", 0.1667, 0.6667, 0.1734], ["Ga", 0.3333, 1.0, 0.1734], ["Ga", 0.1667, 0.1667, 0.1734], ["Ga", 0.3333, 0.5, 0.1734], ["Ga", 0.5, 0.8333, 0.1734], ["Ga", 0.5, 0.3333, 0.1734], ["Ga", 0.6667, 0.6667, 0.1734], ["Ga", 0.8333, 1.0, 0.1734], ["Ga", 0.6667, 0.1667, 0.1734], ["Ga", 0.8333, 0.5, 0.1734], ["Ga", 0.0, 0.8333, 0.1734], ["Ga", 1.0, 0.3333, 0.1734], ["N", 0.0, 0.5, 0.1876], ["N", 0.1667, 0.8333, 0.1876], ["N", 0.0, 0.0, 0.1876], ["N", 0.1667, 0.3333, 0.1876], ["N", 0.3333, 0.6667, 0.1876], ["N", 0.3333, 0.1667, 0.1876], ["N", 0.5, 0.5, 0.1876], ["N", 0.6667, 0.8333, 0.1876], ["N", 0.5, 0.0, 0.1876], ["N", 0.6667, 0.3333, 0.1876], ["N", 0.8333, 0.6667, 0.1876], ["N", 0.8333, 0.1667, 0.1876], ["Ga", 0.0, 0.5, 0.2311], ["Ga", 0.1667, 0.8333, 0.2311], ["Ga", 0.0, 0.0, 0.2311], ["Ga", 0.1667, 0.3333, 0.2311], ["Ga", 0.3333, 0.6667, 0.2311], ["Ga", 0.3333, 0.1667, 0.2311], ["Ga", 0.5, 0.5, 0.2311], ["Ga", 0.6667, 0.8333, 0.2311], ["Ga", 0.5, 0.0, 0.2311], ["Ga", 0.6667, 0.3333, 0.2311], ["Ga", 0.8333, 0.6667, 0.2311], ["Ga", 0.8333, 0.1667, 0.2311], ["N", 0.1667, 0.6667, 0.2454], ["N", 0.3333, 1.0, 0.2454], ["N", 0.1667, 0.1667, 0.2454], ["N", 0.3333, 0.5, 0.2454], ["N", 0.5, 0.8333, 0.2454], ["N", 0.5, 0.3333, 0.2454], ["N", 0.6667, 0.6667, 0.2454], ["N", 0.8333, 1.0, 0.2454], ["N", 0.6667, 0.1667, 0.2454], ["N", 0.8333, 0.5, 0.2454], ["N", 0.0, 0.8333, 0.2454], ["N", 1.0, 0.3333, 0.2454], ["H", 0.3333, 1.0, 0.2681], ["H", 0.1667, 0.1667, 0.2681], ["H", 0.3333, 0.5, 0.2681], ["H", 0.5, 0.8333, 0.2681], ["H", 0.6667, 0.6667, 0.2681], ["H", 0.6667, 0.1667, 0.2681], ["H", 0.8333, 0.5, 0.2681], ["H", 0.0, 0.8333, 0.2681], ["H", 1.0, 0.3333, 0.2681], ["Ta", 0.7139, 0.4126, 0.7454], ["O", 0.8472, 0.6877, 0.6633], ["O", 0.1848, 0.3707, 0.8349], ["O", 0.1802, 0.8515, 0.6673], ["O", 0.4452, 0.4054, 0.8982], ["Ta", 0.079, 0.2251, 0.7532], ["Y", 0.7364, 0.6977, 0.9361], ["O", 0.3335, 0.6643, 0.956], ["O", 0.9981, 0.468, 0.9626], ["O", 0.8491, 0.2518, 0.8495], ["O", 0.3726, 0.6495, 0.839], ["O", 0.1839, 0.4178, 0.8979], ["Y", 0.3443, 0.4925, 0.9338], ["O", 0.0512, 0.6539, 0.9175], ["O", 0.9956, 0.1441, 0.7894], ["O", 0.1613, 0.6438, 0.7186], ["Y", 0.1684, 0.0252, 0.6909], ["O", 0.0367, 0.8398, 0.723], ["O", 0.8274, 0.7255, 0.8517], ["O", 0.1612, 0.1385, 0.7335], ["O", 0.259, 0.737, 0.8773], ["O", 0.686, 0.919, 0.777], ["O", 0.6612, 0.3965, 0.6624], ["O", 0.5323, 0.5038, 0.9563], ["O", 0.3007, 0.1489, 0.8416], ["Y", 0.0028, 0.6683, 0.6874], ["O", 0.9445, 0.849, 0.7852], ["O", 0.6582, 0.8914, 0.8513], ["O", 0.836, 0.1546, 0.959], ["O", 0.5518, 0.3804, 0.723], ["O", 0.4864, 0.6354, 0.7213], ["Ta", 0.1628, 0.027, 0.9361], ["Y", 0.5128, 0.1872, 0.8228], ["Y", 0.6505, 0.5895, 0.6877], ["O", 0.1987, 0.5357, 0.7893], ["Y", 0.1478, 0.5181, 0.8611], ["O", 0.3856, 0.7921, 0.7594], ["Y", 0.7964, 0.0604, 0.8191], ["O", 0.9524, 0.0102, 0.8469], ["O", 0.7036, 0.4192, 0.8385], ["Ta", 0.7927, 0.3581, 0.8693], ["O", 0.3303, 0.6872, 0.6665], ["Ta", 0.8852, 0.7551, 0.749], ["O", 0.1349, 0.4012, 0.7335], ["O", 0.6631, 0.1313, 0.8006], ["Ta", 0.8217, 0.8886, 0.8765], ["O", 0.4857, 0.9865, 0.9574], ["O", 0.6733, 0.8266, 0.9598], ["Ta", 0.338, 0.4782, 0.8066], ["Ta", 0.1029, 0.556, 0.7563], ["Ta", 0.5434, 0.7684, 0.7533], ["O", 0.0069, 0.9968, 0.9597], ["Y", 0.5384, 0.3069, 0.926], ["O", 0.7566, 0.7958, 0.7314], ["Y", 0.2813, 0.8439, 0.7971], ["O", 0.8213, 0.582, 0.7199], ["O", 0.3722, 0.0571, 0.7188], ["O", 0.7787, 0.577, 0.7734], ["O", 0.5937, 0.9299, 0.7217], ["Ta", 0.8951, 0.5083, 0.9362], ["O", 0.452, 0.4446, 0.8325], ["Y", 0.2974, 0.8148, 0.929], ["Y", 0.6221, 0.5401, 0.8661], ["Y", 0.6613, 0.9864, 0.9349], ["O", 0.34, 0.1721, 0.6645], ["Y", 0.3771, 0.8588, 0.6987], ["O", 0.8663, 0.6405, 0.9617], ["O", 0.586, 0.2946, 0.7751], ["O", 0.318, 0.0495, 0.7882], ["O", 0.4996, 0.0111, 0.6656], ["O", 0.8139, 0.146, 0.6664], ["Y", 0.3773, 0.2033, 0.7524], ["O", 0.4977, 0.8831, 0.9005], ["O", 0.1124, 0.8287, 0.8292], ["O", 0.7435, 0.5076, 0.9066], ["O", 0.435, 0.9473, 0.8354], ["O", 0.964, 0.5493, 0.8563], ["O", 0.3328, 0.1679, 0.9556], ["O", 0.1761, 0.3346, 0.959], ["Y", 0.3097, 0.5133, 0.6908], ["O", 0.8327, 0.0337, 0.9015], ["Y", 0.2631, 0.2818, 0.8695], ["O", 0.1336, 0.3393, 0.6679], ["Y", 0.0605, 0.7773, 0.8776], ["O", 0.9778, 0.4867, 0.6645], ["O", 0.7196, 0.2688, 0.7204], ["Y", 0.1158, 0.0247, 0.8141], ["O", 0.1776, 0.8773, 0.9603], ["O", 0.6576, 0.7915, 0.6654], ["O", 0.6066, 0.2368, 0.8833], ["O", 0.905, 0.1467, 0.731], ["Ta", 0.4563, 0.8256, 0.8602], ["Y", 0.9002, 0.6425, 0.8156], ["O", 0.9866, 0.0041, 0.6678], ["Y", 0.537, 0.2082, 0.6857], ["O", 0.1455, 0.1527, 0.9093], ["Y", 0.6947, 0.1038, 0.7538], ["O", 0.65, 0.7218, 0.894], ["O", 0.9107, 0.4238, 0.7563], ["O", 0.4566, 0.4889, 0.6642], ["O", 0.7031, 0.3525, 0.9576], ["O", 0.9312, 0.8498, 0.9047], ["O", 0.4866, 0.626, 0.7835], ["Y", 0.0039, 0.2391, 0.926], ["O", 0.2244, 0.952, 0.905], ["Y", 0.7887, 0.9611, 0.6917], ["Y", 0.9501, 0.3189, 0.6925], ["O", 0.275, 0.326, 0.7775], ["O", 0.0736, 0.6904, 0.7761], ["O", 0.8896, 0.3656, 0.9071]]}, "definitions": "The barrier for holes is the channel's valence edge less the insulator's, and that for electrons is the insulator's conduction edge less the channel's. By our own rule, the glass's valence edge passes over one filled level for every 20 anions, which in oxides usually puts it 0.2 to 0.7 eV under the highest, and with nitrogen can put it further. Its conduction edge passes over up to as many empty levels that are spread over fewer than ten atoms.", "run_times": ["r²SCAN and HSE06 on the channel's crystal (4 atoms): 11 s on 16 vCPUs (Intel Xeon).", "melt, quench and vibrations of the glass with PET-MAD, 6 runs (101 atoms): 1,270 to 1,423 s each on 4 vCPUs (AMD EPYC).", "r²SCAN relaxation of the glass in the DFT code, 6 runs (101 atoms): 115 to 1,038 s each on 16 vCPUs (AMD EPYC, Intel Xeon).", "levels of the glass in the DFT code, once with HSE06 and twice with dielectric-dependent PBE0, 6 runs (101 atoms): 307 to 433 s each on 16 vCPUs (Intel Xeon).", "melt and quench of the insulator on the channel with PET-MAD, 10 runs (278 atoms): 794 to 2,081 s each on 16 vCPUs (AMD EPYC, Intel Xeon).", "r²SCAN relaxation of the stack in the DFT code, 10 runs (368 atoms): 452 to 675 s each on 16 vCPUs (AMD EPYC, Intel Xeon)."]}